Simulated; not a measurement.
{"material": "anatase TiO₂ with 1 Zn for Ti and 2 interstitial H in 8 formula units, in the lowest arrangement found, stress-free", "wanted": "its permittivity, soft modes and gap, as a capacitor's dielectric", "series": ["anatase TiO₂ with 1 M for Ti and 2 interstitial H in 8 formula units, in the lowest arrangement found, stress-free: M changes", "anatase TiO₂ with 1 Zn for Ti in 8 formula units, made neutral, in the lowest arrangement found, stress-free: what makes it neutral changes", "anatase TiO₂ with n times 1 Zn for Ti and 2 interstitial H, in the lowest arrangement found, stress-free: the share changes"], "method": "Plane-wave PAW DFT in VASP 6.6.1 (a patched build, r10), at 0 K and without spin, in a neutral periodic cell, Ti₇ZnH₂O₁₆. It has a cutoff of 600 eV, mostly the GW potentials, a correction for Pulay stress, and 8 k-points, moved a quarter of a step off Γ. The learned potential PET-MAD relaxed all 78 distinct arrangements of the added and missing atoms. It then searched for distortions from 222 shaken starts, and PBEsol relaxed its lowest 6 minima and went on from the lowest. The arrangements had two searches, of which the second and longer favoured symmetric ones, and replaced the first only if PBEsol put it 3 meV per formula unit lower. Each functional relaxed the atoms and the lattice itself, and went on downhill wherever a vibration at Γ was unstable, alone or with a strain, whose stiffness was taken from the learned potential. So only distortions with this cell's period were tried. Force constants are by central differences: along all 75 directions in PBEsol, and along the soft and polar ones (16 in r²SCAN+rVV10 and 16 in the LDA) in the others, with PBEsol's between the rest. Optical permittivities and Born charges are by perturbation theory, which VASP doesn't have for meta-GGAs. So each permittivity that is labelled r²SCAN+rVV10 has that functional's structure and forces, but PBEsol's optical part and Born charges on that structure. For fields of 1 MV/cm, the atoms are relaxed at fixed strain under the field's forces on their zero-field Born charges, with the symmetry that the field leaves. Gaps are on a finer mesh through Γ. A hybrid's is for the r²SCAN+rVV10 structure, as PBEsol's gap there plus the hybrid's change from it on a coarse mesh. The dielectric-dependent hybrid is PBE0 with its share of exact exchange set to 1 over PBEsol's mean optical permittivity there. In r²SCAN+rVV10 the force on an atom of Zn has a numerical ripple as it crosses the real-space grid. That was measured by sliding the whole crystal rigidly, at one k-point, and taken off the force constants, though some of it remains in the structure and in the values in a field. ", "definitions": "Permittivities are relative and at fixed strain, for one domain with classical ions at 0 K, and have no part from moving walls, hopping defects or carriers. a, b and c are the conventional axes of the ideal anatase structure, as this cell deforms them. Where it shears them, values along a, b and c are along the three perpendicular directions that lie nearest to them. A mean is a third of the trace. A numerical range is for every force constant being 0.1 eV/Å² stiffer or softer, and a permittivity is given as over a value where a direction that carries a dipole is too flat to resolve. The permittivity between two fields is the change in electric displacement over the change in field, each applied to the relaxed cell. An axis's soft mode is the lowest transverse vibration that gives at least a tenth of the ions' permittivity along it, or else the one that gives most. Where several give about a tenth, a slight change in the forces can change which that is. A negative frequency is an imaginary one. A polar distortion is one that allows a polarisation which the ions on their ideal sites wouldn't, and may be only a dopant's off-centring. Shifts are from the nearest ideal sites, less the anions' mean shift. Their polarisation has no part from the electrons, and includes that of the atoms that move around a dopant or vacancy, which isn't ferroelectricity. Space groups hold within 0.012 Å, and coordinations are Hoppe's effective ones. A cell's framework is the bonds of the cations on Ti's sites, up to 1.3 times each one's mean length. The cell counts as its phase while it keeps most of the ideal framework's bonds, gains few others, and keeps roughly its shape, so it may be tilted, distorted, or rebuilt around a dopant.", "known_errors": ["Against measurements, where the first method is judged by marks that were set beforehand. In these checks alone, a cell with any polar distortion counts as having a 1/ε of 0, since none of the measured crystals is ferroelectric.", "1/ε of rutile, anatase, SnO₂ and GeO₂ at room temperature, in r²SCAN+rVV10, PBEsol and the LDA: 7 values are off by a mean 27%, 31% and 21%, or with signs −23%, −31% and −19% (mark 20%). That misses.", "1/ε of rutile, titanates and BaZrO₃ under 50 K, in r²SCAN+rVV10, PBEsol and the LDA: 6 values are off by a mean 32%, 49% and 31%, or with signs −27%, −49% and −2.7% (mark 20%). That misses.", "1/ε between undoped oxides or their axes, in r²SCAN+rVV10, PBEsol and the LDA: 20 changes are off by 23%, 24% and 26% of their mean size (mark 50%); the sign is right in 20, 20 and 20 of 20 (mark 80%). That passes. Scored again afterwards, with each polar cell's own permittivity: 20 changes are off by 24%, 26% and 26% of their mean size; the sign is right in 20, 19 and 20 of 20.", "1/ε with doping or alloying, in rutile, perovskites and MgO, where Al in rutile has only a sign, in r²SCAN+rVV10, PBEsol and the LDA: 7 changes are off by 132%, 122% and 136% of their mean size (mark 50%); the sign is right in 8, 5 and 7 of 10 (mark 80%). That misses. Scored again afterwards, with each polar cell's own permittivity: 7 changes are off by 62%, 72% and 63% of their mean size; the sign is right in 8, 6 and 7 of 10.", "SrTiO₃'s permittivity between ±1 MV/cm at room temperature, from a fit that is probably extrapolated, and which of two directions in rutile a field lowers more, in r²SCAN+rVV10, PBEsol and the LDA: 1 value is off by 39%, 54% and 17%, or with signs 39%, 54% and 17% (mark 30%); the sign is right in 1, 1 and 1 of 1 (mark 100%). That misses.", "Undoped oxides' soft modes at room temperature, in r²SCAN+rVV10, PBEsol and the LDA: 11 values are off by a mean 17%, 27% and 15%, or with signs −14%, −27% and −9% (mark 15%). That misses.", "Undoped oxides' lattice constants at room temperature, in r²SCAN+rVV10, PBEsol and the LDA: 12 values are off by a mean 0.2%, 0.3% and 1.2%, or with signs −0.2%, −0.3% and −1.2% (mark 0.5%). That passes.", "Undoped oxides' optical permittivity, which for the first method is PBEsol's on its structure, in r²SCAN+rVV10, PBEsol and the LDA: 7 values are off by a mean 15%, 16% and 15%, or with signs 15%, 16% and 15% (mark 10%). That misses.", "Undoped oxides' gaps, mostly optical ones, in HSE06, the dielectric-dependent hybrid, r²SCAN+rVV10, PBEsol and the LDA: 18 values are off by a mean 8%, 6%, 29%, 42% and 40%, or with signs −2.6%, 3.0%, −29%, −42% and −40% (mark 10%); 11 changes are off by 38%, 20%, 38%, 48% and 43% of their mean size (mark 50%); the sign is right in 10, 11, 10, 9 and 10 of 11 (mark 80%). That passes.", "A ferroelectric cell's permittivity is that of one frozen domain. So a dopant or strain that makes it more polar can lower it here, and yet raise it at room temperature, by bringing the Curie point nearer. No such permittivity has a check against measurements.", "A finer k-mesh moved a soft mode's force constant by up to 0.1 eV/Å² in rutile, anatase and SrTiO₃, which is about 3% of a permittivity of 100, and 30% of one of 1,000. Equivalent axes can differ by as much. Four cases were repeated whole on finer meshes, which moved their gaps by under 1%.", "In the first 63 repeats in Quantum ESPRESSO, with other potentials, PBEsol's 1/ε differed by a median 3%. Soft crystals differed more: KTaO₃'s permittivity was about 330 here and 2,500 there, and BaO's 109 and 75.", "A doped cell is one arrangement, and not an average over them. So the arrangement, and the cell's shape, can decide the sign of a change, and of a trend with the share.", "The learned potential slightly favours polar forms. Of the first 135 cells that were searched again from another seed, two ended lower, by 1 and 4 meV per formula unit. "], "doubts": ["Some of these results are doubtful; see the notes after them."], "static_permittivity_along_a_b_c": {"r²SCAN+rVV10": [67.2, 75.0, 23.4], "PBEsol": [64.1, 72.0, 24.1], "LDA": [46.9, 48.1, 21.9]}, "mean_static_permittivity": {"r²SCAN+rVV10": 55.2, "PBEsol": 53.4, "LDA": 38.9}, "principal_static_permittivities": {"r²SCAN+rVV10": [22.7, 67.9, 75.1], "PBEsol": [23.4, 64.7, 72.1], "LDA": [21.6, 47.0, 48.2]}, "optical_permittivity_along_a_b_c": {"PBEsol on the r²SCAN+rVV10 structure": [6.5, 6.5, 5.62], "PBEsol": [6.5, 6.5, 5.62], "LDA": [6.58, 6.57, 5.64]}, "along b (the most polarisable axis in PBEsol)": {"static_permittivity's_numerical_range": {"r²SCAN+rVV10": [71.5, 79.3], "PBEsol": [68.9, 75.7], "LDA": [47.1, 49.1]}, "permittivity_between_fields_of_±1_MV_per_cm": {"r²SCAN+rVV10": 66.2, "PBEsol": 64.4, "LDA": 47.3}, "polarisation_gained_in_each_field_uC_per_cm2": {"r²SCAN+rVV10": [6.02, 5.53], "PBEsol": [5.67, 5.55], "LDA": [4.11, 4.08]}, "energy_stored_in_each_field_J_per_cm3": {"r²SCAN+rVV10": [2.83, 2.56], "PBEsol": [2.68, 2.62], "LDA": [2.03, 2.02]}}, "soft_mode_along_a_b_c_per_cm": {"r²SCAN+rVV10": [101, 74, 293], "PBEsol": [99, 92, 283], "LDA": [128, 126, 295]}, "its_share_of_the_ions'_permittivity": {"r²SCAN+rVV10": [0.29, 0.15, 0.47], "PBEsol": [0.33, 0.39, 0.41], "LDA": [0.15, 0.16, 0.28]}, "the_cell's_lowest_and_highest_optical_vibration_per_cm": {"PBEsol": [77, 2910]}, "gap_eV": {"r²SCAN+rVV10": 2.43, "PBEsol": 2.07, "LDA": 2.02, "HSE06": 3.57, "dielectric-dependent hybrid": 3.49}, "dielectric-dependent_hybrid's_share_of_exact_exchange": 0.161, "space_group": {"r²SCAN+rVV10": "P1, whose arrangement is itself polar", "PBEsol": "P1, whose arrangement is itself polar", "LDA": "P1, whose arrangement is itself polar"}, "a_b_c_A": {"r²SCAN+rVV10": [3.768, 3.767, 9.667], "PBEsol": [3.756, 3.755, 9.721], "LDA": [3.723, 3.722, 9.625]}, "angles_deg": {"r²SCAN+rVV10": [90.4, 89.7, 90.0], "PBEsol": [90.4, 89.8, 90.0], "LDA": [90.3, 89.8, 90.0]}, "volume_per_formula_unit_A3": {"r²SCAN+rVV10": 34.3, "PBEsol": 34.28, "LDA": 33.34}, "mean_polar_shift_of_Ti_along_a_b_c_A": {"r²SCAN+rVV10": [-0.008, -0.031, 0.001], "PBEsol": [-0.009, -0.027, 0.001], "LDA": [-0.006, -0.024, 0.001]}, "polarisation_of_the_ions'_shifts_by_formal_charges_uC_per_cm2": {"r²SCAN+rVV10": 2.6, "PBEsol": 2.7, "LDA": 3.4}, "what_explains_them_in_r²SCAN+rVV10": {"by_element": {"Ti": {"mean_bond_A": 1.944, "shortest_bond_A": 1.845, "coordination": 5.8, "largest_shift_A": 0.13, "mean_PBEsol_born_charge_along_a_b_c_e": [6.35, 6.34, 5.14]}, "Zn": {"mean_bond_A": 2.06, "shortest_bond_A": 2.019, "coordination": 6.0, "largest_shift_A": 0.04, "mean_PBEsol_born_charge_along_a_b_c_e": [2.49, 2.47, 2.87]}, "O": {"largest_shift_A": 0.59, "mean_PBEsol_born_charge_along_a_b_c_e": [-3.04, -3.03, -2.48]}, "H": {"mean_bond_A": 0.989, "shortest_bond_A": 0.989, "coordination": 1.0, "largest_shift_A": 0.59, "mean_PBEsol_born_charge_along_a_b_c_e": [0.84, 0.82, 0.4]}}, "framework's_bonds": {"ideal": 48, "lost": 0, "new": 0}, "valence_edge": {"over_the_mean_potential_at_the_oxygen_cores_eV": 122.52, "elements'_shares": {"O": 0.88, "Zn": 0.08}}, "conduction_edge": {"over_the_mean_potential_at_the_oxygen_cores_eV": 124.95, "elements'_shares": {"Ti": 0.98}}}, "changes": {"from": "anatase TiO₂, stress-free", "1000 over the mean static permittivity": {"r²SCAN+rVV10": -2.9, "PBEsol": -0.6, "LDA": 3.3, "methods_agree_on_the_sign": "no"}, "the permittivity between fields of ±1 MV/cm along the most polarisable axis": {"r²SCAN+rVV10": 8.9, "PBEsol": 1.8, "LDA": -5.8, "methods_agree_on_the_sign": "no"}, "the gap, in eV": {"r²SCAN+rVV10": -0.12, "PBEsol": -0.07, "LDA": -0.09, "HSE06": -0.12, "dielectric-dependent hybrid": -0.01, "methods_agree_on_the_sign": "too close to tell"}}, "r²SCAN+rVV10_structure": {"cell_A": [[3.767, 3.767, -0.004], [3.768, -3.768, 0.023], [-0.024, 0.034, -9.667]], "fractional_positions": {"Ti": "0.9861 0.4964 0.4917; 0.4895 0.0090 0.4997; 0.2409 0.2450 0.2480; 0.9825 0.9950 0.0013; 0.2437 0.7745 0.7497; 0.7401 0.7534 0.2519; 0.4949 0.4922 0.0074", "Zn": "0.7501 0.2433 0.7500", "O": "0.9886 0.4994 0.2933; 0.0830 0.4337 0.7100; 0.9449 0.9287 0.7963; 0.4896 0.9977 0.2912; 0.2359 0.2485 0.0402; 0.2469 0.2563 0.4494; 0.4329 0.0534 0.7036; 0.9916 0.9984 0.2087; 0.2317 0.7570 0.5441; 0.2508 0.7485 0.9556; 0.5679 0.5769 0.7907; 0.7466 0.2544 0.5337; 0.7474 0.7418 0.0507; 0.7363 0.7524 0.4598; 0.7345 0.2420 0.9667; 0.4885 0.4988 0.2066", "H": "0.2115 0.2998 0.7073; 0.7038 0.7035 0.7924"}}, "notes_on_the_results": {"doubts": ["In r²SCAN+rVV10 the cell is polar, so its permittivity may be a frozen ferroelectric's, and far from that at room temperature."]}, "run_times": ["a search with the learned potential PET-MAD (26 atoms): 208 s on 16 vCPUs (AMD EPYC).", "a search with the learned potential PET-MAD (26 atoms): 344 s on 32 vCPUs (AMD EPYC).", "PBEsol relaxation in VASP, 7 runs (26 atoms): 190 to 349 s each on 16 vCPUs (AMD EPYC, Intel Xeon).", "PBEsol forces on displaced atoms in VASP, 7 runs (26 atoms): 614 to 1,138 s each on 16 vCPUs (AMD EPYC, Intel Xeon).", "r²SCAN+rVV10 relaxation in VASP (26 atoms): 981 s on 16 vCPUs (AMD EPYC).", "PBEsol permittivity and Born charges by perturbation theory in VASP, 2 runs (26 atoms): 502 to 834 s each on 16 vCPUs (Intel Xeon).", "r²SCAN+rVV10 forces on displaced atoms in VASP, 5 runs (26 atoms): 454 to 1,098 s each on 16 vCPUs (AMD EPYC).", "r²SCAN+rVV10 forces on a crystal that slides across the grid in VASP (26 atoms): 978 s on 16 vCPUs (Intel Xeon).", "r²SCAN+rVV10 relaxation under constant forces in VASP, 2 runs (26 atoms): 1,187 to 1,329 s each on 16 vCPUs (AMD EPYC).", "r²SCAN+rVV10 levels on a fine mesh in VASP (26 atoms): 602 s on 16 vCPUs (AMD EPYC).", "PBEsol relaxation under constant forces in VASP, 2 runs (26 atoms): 230 to 269 s each on 16 vCPUs (AMD EPYC).", "PBEsol levels on a fine mesh in VASP, 2 runs (26 atoms): 319 to 414 s each on 16 vCPUs (AMD EPYC).", "LDA relaxation in VASP (26 atoms): 245 s on 16 vCPUs (AMD EPYC).", "LDA forces on displaced atoms in VASP, 3 runs (26 atoms): 135 to 830 s each on 16 vCPUs (AMD EPYC).", "LDA permittivity and Born charges by perturbation theory in VASP (26 atoms): 485 s on 16 vCPUs (Intel Xeon).", "LDA relaxation under constant forces in VASP, 2 runs (26 atoms): 128 to 292 s each on 16 vCPUs (AMD EPYC).", "LDA levels on a fine mesh in VASP (26 atoms): 250 s on 16 vCPUs (AMD EPYC).", "HSE06 single point in VASP (26 atoms): 839 s on 32 vCPUs (AMD EPYC).", "dielectric-dependent hybrid single point in VASP (26 atoms): 572 s on 32 vCPUs (AMD EPYC)."]}